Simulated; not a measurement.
{"formula": "Ba8AuN2", "space_group": "C2/m", "property": "orbital make-up of the electronic states", "method": {"name": "r²SCAN+rVV10, with Löwdin's projections of the states", "program": "our DFT code", "known_error": "In our tests on 61 crystals, our DFT code and VASP agreed within 0.05 eV on a centre and 1 point on a share nine times in ten, but another choice of orbitals often changes a share by 10 to 60% of itself, and typically moves a centre by 0.1 eV, or by 0.3 for an early metal's d and 0.7 for a metal's p."}, "notes": ["Our DFT code projects the states on free atoms' orbitals, made orthogonal by Löwdin's method, and our own script averages over energy, so counts and shares are approximate.", "The values leave out spin–orbit coupling."], "caution": "Some of these results are doubtful; see the notes after them.", "structure": {"cell": {"a": 14.353, "b": 10.745, "c": 7.33, "beta": 90.69}, "sites": [["Ba", "4i", 0.1773, 0, 0.3007], ["Ba", "4i", 0.3626, 0, 0.7411], ["Ba", "8j", 0.1174, 0.1907, 0.7524], ["Au", "2a", 0, 0, 0], ["N", "4i", 0.1985, 0, 0.639]], "relaxed_in": "r²SCAN+rVV10", "starting_structure": "a calculated one from the Alexandria database"}, "values": {"filled_shells": null, "shares_at_the_fermi_level_percent": null}, "ground_state": {"method": "r²SCAN+rVV10", "program": "our DFT code", "energy_above_hull_meV_per_atom": 45, "magnetic_order": "none", "kind_of_order_is_decided_in_this_method": false}, "notes_on_the_results": {"notes": ["A run for this analysis departs from the ground state's: a moment differs by 0.23 μB. So one of the two isn't converged, or they are in different states. For that reason its figures, which follow, don't count as the crystal's values. Filled states per atom, of the shells that this analysis covers, with their centre, and in brackets their mean energies around the 10% and the 90% mark: Ba 5p, 6.0 electrons at −14.27 eV (−14.74 to −13.58); Au 5d, 9.8 electrons at −4.92 eV (−4.97 to −4.84); N 2p, 4.7 electrons at −2.13 eV (−2.31 to −1.75). Energies are from the Fermi level, and states are counted down to −12 eV, or −17 for Ba 5p. A shell may have gaps between its marks, and a little weight in a distant band can pull either one far out.", "A run for this analysis departs from the ground state's: a moment differs by 0.23 μB. So one of the two isn't converged, or they are in different states. For that reason its figures, which follow, don't count as the crystal's values. States at the Fermi level, per eV and per atom of each element: Ba 5d 0.825, Au 5d 0.021 and N 2p 0.200. So the states there are 67% Ba 5d, 4% N 2p and 29% in other orbitals. The d shell of Ba is wide enough to take in part of its neighbours' states, so its share can be too high. All the states, of both spins, per eV and atom: 0.898 at the Fermi level. Below it they average 0.667 over 0.3 eV and 0.517 over 1.5 eV, and above it 1.060 and 1.319. Within 1.5 eV of the Fermi level, and averaged over about 0.1 eV, that density is highest (1.77) at +1.05 eV. It is lowest (0.23) at −1.20 eV.", "The remaining notes are on the crystal's structure and ground state.", "The crystal's relaxation moved far from the starting structure.", "No moments are counted, by the atomic spheres and the net moment, but the run that gives the ground state's energy is spin-polarised, which the real crystal may not be. Its spin density's absolute value adds up to 0.25 μB per atom. Other results here may be for a state without spin. A rougher run with a net moment of 1 μB held in the primitive cell lay 12.5 meV per atom lower, so a state with moments probably lies lower."]}, "run_times": {"this_property": ["Our DFT code, r²SCAN+rVV10 single point with density of states, 4 runs (11 atoms, 576-point k-mesh for the density of states, spin-polarised): from 5.5 min (80 k-points) to 14 min (392 k-points) on 16 vCPUs (AMD EPYC), summing to 39 min.", "Of these, the runs added for the analysis of the shells (methods run: r²SCAN+rVV10) used 5.5 vCPU-hours.", "Of these, the runs added for the analysis of the Fermi level (methods run: r²SCAN+rVV10) used 4.9 vCPU-hours.", "A calculation may also rest on runs that weren't added for it."]}}